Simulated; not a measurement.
{"formula": "RbC3O3", "space_group": "C2/m", "property": "lattice thermal conductivity", "of": {"temperature_K": 600}, "method": {"name": "the phonons' Boltzmann equation with three-phonon, four-phonon and isotope scattering, and wave-like tunnelling between branches, on forces from r²SCAN", "program": "The DFT code, phono3py 4.13 and FourPhonon 1.3, with our own scripts for the force constants", "known_error": "In our tests near 300 K, some in PBEsol, crystals that were too anharmonic for this method or had imaginary modes came out at 0.3 to 4 times the measured value."}, "notes": ["Wavevectors q are in the reciprocal axes of the conventional cell.", "The remaining notes are on the crystal's structure and ground state.", "The gap in r²SCAN is typically 20 to 30% too narrow, by our tests."], "caution": "Some of these results are doubtful; see the notes after them.", "structure": {"cell": {"a": 12.476, "b": 8.4, "c": 3.765, "beta": 97.91}, "sites": [["Rb", "4i", 0.1621, 0, 0.5859], ["C", "4g", 0, 0.3232, 0], ["C", "8j", 0.0891, 0.4119, 0.8689], ["O", "4g", 0, 0.1754, 0], ["O", "8j", 0.1643, 0.3395, 0.7573]], "relaxed_in": "r²SCAN", "starting_structure": "a measured one from the Crystallography Open Database"}, "values": {"conductivity_W_per_m_K": null}, "ground_state": {"method": "r²SCAN", "program": "dft", "energy_above_hull_meV_per_atom": 264, "magnetic_order": "none"}, "notes_on_the_results": {"notes": ["The conductivity isn't settled, since at 600 K the calculated widths of its phonons are on average 46.2% of their frequencies, counting none as over 100%, and we trust this perturbation theory only up to 8%. Without four-phonon scattering, whose calculated rates are unsure once they are so high, the mean width would be 8.6%. The fitted force constants give no imaginary phonon.", "The solution itself came to 0.76 W/(m K), as a mean over directions. That and the figures below may be far off, and count as no values. In our tests, crystals that were too anharmonic mostly came out at 0.4 to 0.9 times their measured conductivities, but CuI at 4 times. The force constants were fitted to the forces in 100 randomly displaced supercells, with Born charges found by perturbation theory with r²SCAN.", "By direction, the solution came to 0.96 W/(m K) along a, 1.07 along b and 0.37 along c, and its principal values are 0.09, 1.07 and 1.13. The lowest lies 24° from the normal to a and b.", "The heat capacity is 2.37 MJ/(m³ K). In displacements as large as classical thermal motion's, the cubic forces are 18% of the harmonic ones. The strongest bonds set that figure, which says little of a loosely held atom. Over all the modes, most of which carry little heat, the phonons' widths are on average 46.2% of their frequencies, and would be 8.6% without four-phonon scattering. Four-phonon collisions make 62% of the scattering of those that carry the heat.", "Half of the heat is carried by phonons below 33 cm⁻¹, and nine tenths below 124, in a spectrum that reaches 1673 and whose widest gap runs from 861 to 1063. Half is carried by free paths of over 0.81 nm, in modes that hold 0.52% of the heat capacity. Half is carried by phonons that are faster than 2.0 km/s, and half by those that live longer than 0.48 ps. These medians follow whichever modes still carry the heat, so more scattering can raise them. Those figures are of the mean over directions. In the worst one, half of the heat is carried by modes that hold 0.28% of the heat capacity, and the carriers' velocities have a median component that way of 1.3 km/s, and their lifetimes a median of 0.54 ps. In the best, those are 0.20%, 1.8 km/s and 0.69 ps.", "By frequency, in steps of 50 cm⁻¹ from zero, the shares of the heat are 68, 17, 6, 0, 0, 1, 0, 1 and 2%, with 5% above 450. By branch, counted from the lowest at each wavevector, the first 6 carry 21, 38, 12, 4, 2 and 2%, and the other 36 together 20%.", "These are the 8 modes with the largest shares of the heat on this mesh of 650 wavevectors, each with its number of equivalent wavevectors, its frequency, speed and lifetime, and their joint share: branch 2 at q = (0, 1/5, 1/13), ×4, 23 cm⁻¹, 2.4 km/s, 2.3 ps, 4.8%; branch 3 at q = (0, 0, 1/13), ×2, 19 cm⁻¹, 2.9 km/s, 2.5 ps, 4.1%; branch 2 at q = (0, 1/5, 0), ×2, 19 cm⁻¹, 2.3 km/s, 3.0 ps, 4.0%; branch 2 at q = (1/5, 1/5, 0), ×4, 23 cm⁻¹, 2.3 km/s, 1.4 ps, 2.8%; branch 2 at q = (1/5, 0, −1/13), ×2, 18 cm⁻¹, 2.2 km/s, 3.3 ps, 2.7%; branch 3 at q = (1/5, 0, 0), ×2, 20 cm⁻¹, 4.0 km/s, 1.2 ps, 2.7%; branch 1 at q = (1/5, 0, 0), ×2, 8 cm⁻¹, 2.2 km/s, 3.6 ps, 2.5%; branch 1 at q = (0, 0, 1/13), ×2, 10 cm⁻¹, 2.1 km/s, 2.5 ps, 2.2%. The modes nearest Γ also stand for the longer waves that the mesh misses, so their shares, and those of the lowest frequencies, depend on the mesh. The four-phonon rates are sampled at random, so the lifetime and share of a mode that is scattered mostly that way can be far off.", "It would be 39% higher without four-phonon scattering, the same with one isotope of each element, and the same by relaxation times, which treat every collision as resisting the flow. Tunnelling between modes gives 92% of it, or 0.70 W/(m K), which is left out of the shares of the heat above. In grains of 100 nm, whose walls scatter every phonon, it is 0.76 W/(m K), or 100% as much. That includes 0.70 W/(m K) of tunnelling, which was calculated again with the walls' scattering added to the modes' widths. Of the heat in those grains, tunnelling aside, half is carried below 34 cm⁻¹ and nine tenths below 127, and the lowest three branches carry 70%. With tunnelling, the conductivity within such a grain is 0.96 W/(m K) along a, 1.07 along b and 0.37 along c. Tunnelling isn't calculated again for the mean values without four-phonon scattering and with one isotope of each element, but is held at 0.70 W/(m K).", "By the fitted force constants, the lowest optical mode at Γ is 43 cm⁻¹, moving the atoms mostly along c, with 100% of its kinetic energy on Rb; and the lowest mode of the waves that double the cell, at q = (1/2, 1/2, 0), is 30 cm⁻¹, with 81% of its kinetic energy on Rb and 16% on O. Under 40 cm⁻¹ the fit can be off by tens of cm⁻¹, and can hide a weak instability. A mode can be low because its atoms are heavy, so these shares needn't show which atom is held most loosely.", "At 600 K its phonons are strongly damped. Heat then also shifts their frequencies, which is left out, and can change the value by a third or more. The widths and the four-phonon share may be too high, and the conductivity too low, since the crystal has stiff bonds, with phonons up to 1673 cm⁻¹, and where such bonds swing, as in a molecular ion, this method can overstate four-phonon scattering.", "A separate calculation of its harmonic spectrum, by frozen waves, found no imaginary mode at its own wavevectors."]}, "run_times": {"this_property": ["Drawing of randomly displaced supercells: 2 s on 4 vCPUs (Intel Xeon).", "r²SCAN single point, 94 runs: from 4 s (42 atoms, 12 k-points) to 19 s (70 atoms, 12 k-points) on 16 vCPUs (AMD EPYC), summing to 16 min.", "r²SCAN single point, 10 runs (42 atoms): from 12 s (2×2×2 k-mesh) to 15 s (10 k-points) on 4 vCPUs (AMD EPYC), summing to 2.2 min.", "r²SCAN DFPT permittivity and Born charges with their ground state (14 atoms, 112 k-points, further k-points of its own for the field's response): 11 s on 16 vCPUs (AMD EPYC).", "phono3py and FourPhonon, phonon Boltzmann transport with three-phonon scattering and randomly sampled four-phonon processes, after a fit of force constants to given forces (14 atoms, 650 three-phonon q-points): 5.5 min on 16 vCPUs (AMD EPYC).", "Together these used 5.9 vCPU-hours."]}}